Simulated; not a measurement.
{"formula": "CaF2", "space_group": "Fm-3m", "property": "refractive index and optical absorption", "method": {"name": "r²SCAN by independent particles, moved to HSE06's gap, without excitons, local fields, phonons or spin–orbit coupling", "program": "dft", "known_error": "In our tests on 54 crystals with direct gaps over 1.2 eV, it missed the refractive index measured below the gap by 3% on average, while Abbe numbers were about a quarter too high, and absorption near the edge was often only half the measured."}, "notes": ["The onsets rest on HSE06's gap, which is too narrow in such halides, and leave out excitons, which lower a real edge and so take back part of that error. In our tests on five, that gap lay from 1.5 eV under the measured edge of absorption to 0.3 above it.", "The remaining notes are on the crystal's structure and ground state.", "The gap of a halide in r²SCAN is typically 25 to 35% too narrow, by our tests."], "caution": "The crystal's structure or ground state is in some doubt; see the notes after the results.", "values": {"refractive_index_at_long_wavelengths": 1.46, "electronic_permittivity": 2.14, "refractive_index_at_589_nm": 1.47, "abbe_number": 110, "onset_of_direct_absorption_at_1_per_μm_eV": 9.72, "onset_above_band_gap_eV": 0.27, "onset_of_direct_absorption_at_10_per_μm_eV": 10.21, "direct_absorption_at_589_nm_per_μm": 0, "efficiency_of_an_ideal_solar_cell_0.5_μm_thick_by_direct_absorption_percent": 0.0}, "measured": ["The measured optical gap is 11.11 eV, the resonance of the exciton at Γ, at room temperature, by ultraviolet reflectance, on a single crystal, taken here to be of the form with space group Fm-3m (Letz et al., arXiv:cond-mat/0306510, 2003).", "The measured electronic permittivity is 2.05, at 300 K, by infrared reflectivity, on a single crystal (Aleshchenko et al., arXiv:2012.01962, 2020).", "The measured refractive index is 1.429, for light of 1 μm, at 295 K, by minimum-deviation refractometry, on a single crystal (Leviton et al., arXiv:0805.0096, 2008).", "A measured optical gap includes the effect of vibrations, which usually narrow it, by as much as 1 eV in the widest gaps. The exciton's binding lowers it too, and only some calculations include that. It can lie above a calculated one where the gap is indirect or forbidden, or where it is read from a Tauc plot, which depends on the kind of transition that is assumed.", "An index that is measured with visible or near-infrared light lies above its long-wavelength limit, and the more so the nearer the light is to the gap.", "Measured: electronic permittivity 2.047 (fluorite, 80 K).", "Measured: electronic permittivity 2.05.", "Measured: electronic permittivity 2.05 (fluorite, 300 K, FT-IR reflectivity and transmittance with Lorentz fit).", "Measured: refractive index 1.4 (approximate).", "Measured: refractive index 1.433 (fluorite, at 589 nm).", "Measured: refractive index 1.434 (at 589 nm)."], "structure": {"cell": {"a": 5.439}, "sites": [["Ca", "4a", 0, 0, 0], ["F", "8c", 0.25, 0.25, 0.25]], "relaxed_in": "r²SCAN", "starting_structure": "a calculated one from the Open Quantum Materials Database"}, "ground_state": {"method": "r²SCAN", "program": "dft", "energy_above_hull_meV_per_atom": 0, "magnetic_order": "none"}, "notes_on_the_results": {"notes": ["Every transition is moved up by 1.43 eV, which makes the least direct gap 9.72 eV, as in HSE06. The band gap in HSE06 is 9.45 eV, and without phonons nothing is absorbed between the two.", "The transition across r²SCAN's least direct gap, at Γ, is allowed: its Kane energy 2|p|²/m is 7.87 eV, as a mean over polarisations. That is summed over the 3 transitions within about 0.03 eV of the lowest.", "Up to 17 eV, the mean ε₂, smoothed, has a peak of 5.0 at 12.6 eV.", "The remaining notes are on the crystal's structure and ground state.", "The crystal's relaxation began in space group Immm with 3 atoms in the primitive cell, and ended within 0.03 Å of the higher symmetry of space group Fm-3m.", "Only estimates put some other structures of this formula higher, so one may still be lower. They rest partly on a stored DFT result in the DFT code's r²SCAN+rVV10, shifted by a fit to the scale of the DFT code's r²SCAN, and partly on a structure that a learned potential relaxed, and DFT didn't."]}, "run_times": {"this_property": ["HSE06 single point with band energies (3 atoms, 5×5×5 k-mesh, bands at 5 k-points): 7 s on 16 vCPUs (AMD EPYC).", "r²SCAN single point with independent-particle optics, 2 runs (3 atoms, 432 k-points): 4 s (1 k-point for the optics, 13 empty bands) and 11 s (17 empty bands) on 4 vCPUs (AMD EPYC).", "Together these used 2.9 vCPU-minutes."]}}